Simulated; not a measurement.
{"formula": "VO(PO4)", "space_group": "P4/n", "property": "point defect", "of": {"defect": "Ti on V's site"}, "method": {"name": "HSE06 supercell at one k-point, with the atoms held where r²SCAN+rVV10 left them after a search in PBEsol, and corrected for its size", "program": "VASP 6.6.1, with our DFT code for the band gap and the permittivities, and pydefect 0.10.1 for the correction", "known_error": "Only two deep acceptors' levels were checked, which were 0.06 and 0.13 eV deeper than measured; it binds localised holes less deeply than our study in r²SCAN, by up to 2 eV in the widest gaps."}, "notes": ["Charges from +3 to −1 were calculated, in a supercell of 84 atoms whose images lie 9.7 Å apart. There, at one mean-value k-point, away from Γ, VASP relaxed 16 defect structures with PBEsol, and then, with r²SCAN+rVV10, the best at each charge that the defect held. A relaxation stops, often at its first step in the second functional, once it is predicted to gain under 4 meV more in the first or 8 meV in the second, and that gain is counted. One that runs out of steps may have up to 50 meV left. The size correction (after Kumagai and Oba) uses a static permittivity of 3.8 to 18.3 by axis.", "VASP then ran HSE06 on four of the defect's structures and on the perfect cell, with the atoms held. Those are the states that were stable in r²SCAN or might become so, with any other spin that lay lowest in PBEsol but that neither of the two could hold, and the hybrid hasn't tested any other charge. The valence-band top is the perfect cell's highest level, moved by r²SCAN's step from its k-point to the true top, and the gap of 3.1 eV is HSE06's by our DFT code.", "Where Ti has a partly filled d or f shell, its levels are less sure, since its structures and spins come from semilocal functionals, and a hybrid too can misplace such a shell.", "This Ti has no valence electron left to give once the defect's charge is −1, so at +1 the further holes are on the host's atoms. Only the nearest neighbours are listed, so longer bonds may be left out.", "The remaining notes are on the crystal's structure and ground state.", "The gap in r²SCAN+rVV10 is typically 20 to 30% too narrow, by our tests."], "caution": "Some of these results are doubtful; see the notes after them.", "structure": {"origin_choice": 2, "cell": {"a": 6.16, "c": 4.156}, "sites": [["V", "2c", 0.25, 0.25, 0.1235], ["P", "2a", 0.25, 0.75, 0], ["O", "2c", 0.25, 0.25, 0.7458], ["O", "8g", 0.0486, 0.7272, 0.7845]], "relaxed_in": "r²SCAN+rVV10", "starting_structure": "a calculated one from the Materials Project"}, "values": {"host_band_gap_eV": 3.1, "stable_charges": [2, 1, 0, -1], "transition_levels": [{"charges": "+2/+1", "above_valence_band_eV": 0.53, "below_conduction_band_eV": 2.58}, {"charges": "+1/0", "above_valence_band_eV": 0.76, "below_conduction_band_eV": 2.34}, {"charges": "0/-1", "above_valence_band_eV": 0.78, "below_conduction_band_eV": 2.32}]}, "ground_state": {"method": "r²SCAN+rVV10", "program": "our DFT code", "energy_above_hull_meV_per_atom": 21, "magnetic_order": "none"}, "notes_on_the_results": {"notes": ["As the Fermi level rises through the gap, the defect's charge goes from +2 to +1, then 0, then −1. (+2/+1) lies 0.53 eV above the valence-band top and 2.58 eV below the conduction-band bottom. (+1/0) lies 0.76 eV above the valence-band top and 2.34 eV below the conduction-band bottom. (0/−1) lies 0.78 eV above the valence-band top and 2.32 eV below the conduction-band bottom.", "Counting from the valence-band top, the study from r²SCAN+rVV10's energies, in the same gap, has (+2/0) unsettled at 0.54 eV; (0/−1) at 0.93 eV. That study's energy at a charge of 0 isn't plain r²SCAN's, whose self-interaction tends to spread a carrier. The trapped hole's energy is taken from its orbital, as calculated in the same structure without that carrier.", "At a charge of −1, it has 5 O at 1.68 to 1.96 Å, where V had 5 O at 1.57 to 1.88 Å. At a charge of 0, with one unpaired electron and 71% of the atoms' spin on one O, it has 5 O at 1.78 to 1.95 Å, where V had 5 O at 1.57 to 1.88 Å, and lies 0.3 Å off the site. At a charge of +1, it has 6 O at 1.81 to 2.07 Å, where V had 5 O at 1.57 to 1.88 Å, and lies 0.7 Å off the site, and one O atom has moved 1.0 Å off its site, and two O have formed a bond of 1.50 Å. At a charge of +2, with one unpaired electron and 63% of the atoms' spin on one O, it has 5 O at 1.79 to 2.08 Å, where V had 5 O at 1.57 to 1.88 Å (of which 1 O is now 2.23 Å away), and lies 0.9 Å off the site, and one O atom has moved 1.1 Å off its site, and two O have formed a bond of 1.36 Å.", "At a charge of 0, HSE06 leaves a force of 2.5 eV/Å, net of any in the perfect cell, on an atom, so that state might gain up to some tenths of an eV by relaxing. With self-interaction taken out, the study in r²SCAN traps a hole 0.93 eV from the valence-band top, at a charge of 0. Methods can differ by half an eV or more on such a carrier, even on one structure.", "The charges +1 and 0 are stable by 0.11 eV at most, which is within this method's error, so they may not all be stable. In such a compound of V, HSE06's gap may be too wide as well as too narrow, and the levels' depths err with it.", "The remaining notes are on the crystal's structure and ground state.", "The crystal lies 21 meV per atom above another structure of this formula, one from the Materials Project in space group P4/n too but with its atoms arranged differently."]}, "run_times": {"this_property": ["Our DFT code, r²SCAN single point, 2 runs (14 atoms): 7 s (54 k-points) and 11 s (216 k-points) on 4 vCPUs (AMD EPYC).", "Our DFT code, r²SCAN single point with band energies, 3 runs (14 atoms): from 6 s (54 k-points, bands at 6 k-points) to 12 s (54 k-points, bands at 67 k-points) on 4 vCPUs (AMD EPYC), summing to 28 s.", "Our DFT code, HSE06 single point with band energies (14 atoms, 54 k-points, bands at 1 k-point): 34 s on 16 vCPUs (AMD EPYC).", "Our DFT code, r²SCAN DFPT Γ-point phonons, permittivity and Born charges with their ground state (14 atoms, 90 k-points, further k-points of its own for the field's response): 34 s on 16 vCPUs (AMD EPYC).", "pydefect, finite-size charge corrections, 26 runs: 2 to 4 s each on 4 vCPUs, summing to 66 s.", "Its runs, timed or not, include those on the perfect crystal, and the semilocal search for the defect's structures."]}}